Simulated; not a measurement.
{"material": "amorphous Al₇₀Ta₂₁La₉ oxide", "family": "amorphous high-κ oxides", "design": {"base": "Al", "second": "La", "second_percent": 9, "third": "Ta", "third_percent": 21, "fourth": null, "fourth_percent": 0, "nitrogen": 0}, "nominal_atomic_percent": {"Al": 25.83, "La": 3.32, "O": 63.1, "Ta": 7.75}, "method": "One cell of this glass, which learned potentials quenched from the melt and DFT then relaxed. One cell's values scatter about the glass's. Springs kept the hot anions from pairing. So fast a quench leaves more disorder than a real glass has, and the composition may really crystallise or unmix. VASP then calculated the cells in r²SCAN+rVV10 at one k-point, without spin. A cell counts as relaxed if no force is over 0.15 eV/Å. A learned potential proposes how the ions follow a strain or a field, and directions in which it slides are pinned. That can leave one cell's modulus a fifth too high. The moduli are Voigt's averages, an upper bound. Neighbours are counted within 1.32 times the cation's usual distance to its three nearest anions, and their means are over the cations. The mean bond length averages each kind of bond's median. The formation energy is from the elements' crystals and molecules, whose runs had their own cutoff and k-meshes, with no correction. The electrons' responses are plain r²SCAN's. The spectrum is of independent electrons on a finer mesh, with the empty bands raised by HSE06's shift. Tauc's line is fitted where α is 30,000 to 200,000 per cm, and no gap is given where it ends well below the cells' lowest transitions. The index is at 633 nm, from ε∞ in a finite field, with that spectrum's dispersion.", "check_against_measurements": {"summary": "Against measurements on dense films and bulk glasses of oxides and oxynitrides, this method's mean error, and its root-mean-square error in a change, were: density 1% low and 5% (45 cases); Young's modulus 18% low and 21% (29 cases); index 1% high and 3% (34 cases); dielectric constant κ 3% low and 37% (76 cases); Tauc gap 13% low and 23% (31 cases, and 1 with no value). Over amorphous materials of all sorts, they were 1% high and 2% for 50 bond lengths, and 1% high and 13% for 53 coordination numbers. No formation energy or thermal conductivity was compared.", "properties": {"density": {"bar": "met", "least_change_taken_as_resolved": "12%"}, "Young's modulus": {"bar": "missed, with an error in a change of 21% (23% among films), against a bar of 11% and 64% for predicting no change", "least_change_taken_as_resolved": "26%"}, "refractive index": {"bar": "missed, with an error in a change of 4.1% among films, against a bar of 3.5% and 19% for predicting no change", "least_change_taken_as_resolved": "7%"}, "dielectric constant κ": {"bar": "missed, with an error in a change of 37% (45% among films), against a bar of 15% and 90% for predicting no change", "least_change_taken_as_resolved": "57%"}, "Tauc gap": {"bar": "missed, with an error in a change of 23%, against a bar of 9% and 39% for predicting no change", "least_change_taken_as_resolved": "26%"}, "mean bond length": {"bar": "missed, with an error in a change of 2.7% among films, against a bar of 2% and 22% for predicting no change", "least_change_taken_as_resolved": "4%"}, "mean coordination number": {"bar": "missed, with an error in a change of 13% (15% among films), against a bar of 10% and 69% for predicting no change", "least_change_taken_as_resolved": "17%"}}}, "atoms_in_the_cell": {"Al": 25, "La": 3, "O": 62, "Ta": 8}, "density_g_per_cm3": 5.124, "youngs_modulus_gpa": 141.439, "mean_coordination": 5.139, "mean_bond_length_angstrom": 1.948, "formation_energy_ev_per_atom": -3.249, "static_dielectric_constant": 12.12, "refractive_index": 1.849, "tauc_gap_ev": 5.278, "bulk_modulus_gpa": 116.616, "shear_modulus_gpa": 54.49, "electronic_dielectric_constant": 3.335, "hse06_gap_between_levels_at_gamma_ev": 5.052, "failures": [], "structure_from_the_learned_potential": {"cubic_cell_side_angstrom": 10.544, "positions_angstrom": {"Al": [[4.965, 0.389, 8.212], [8.868, 5.476, 1.675], [6.849, 0.131, 10.379], [7.875, 2.842, 8.771], [3.644, 9.93, 0.171], [4.963, 9.497, 5.97], [2.272, 2.856, 6.682], [0.539, 8.751, 1.753], [1.534, 2.029, 3.814], [10.387, 3.799, 10.45], [1.258, 6.254, 1.318], [5.61, 3.7, 6.49], [3.802, 4.861, 1.063], [6.551, 5.638, 10.168], [5.398, 2.76, 10.051], [4.059, 6.618, 6.192], [2.993, 10.019, 3.138], [7.718, 10.141, 7.872], [1.268, 7.856, 4.537], [0.657, 10.52, 5.512], [2.381, 5.23, 3.92], [2.828, 2.485, 9.493], [7.723, 2.732, 1.466], [1.316, 1.064, 0.765], [9.667, 0.617, 2.888]], "La": [[9.249, 7.521, 9.312], [6.024, 5.657, 3.351], [7.84, 1.767, 5.131]], "O": [[4.268, 9.642, 1.846], [5.694, 1.207, 3.661], [0.33, 7.579, 0.476], [4.025, 2.835, 6.026], [6.728, 6.657, 8.734], [10.515, 4.937, 1.341], [9.654, 2.638, 8.364], [0.107, 0.345, 10.082], [8.143, 6.079, 0.22], [5.506, 5.443, 6.633], [3.335, 6.697, 7.854], [1.813, 1.741, 8.061], [4.536, 2.008, 8.67], [2.361, 3.519, 4.14], [4.581, 3.805, 2.563], [2.555, 5.383, 2.207], [7.119, 3.05, 7.105], [5.197, 10.144, 9.791], [6.04, 3.538, 4.738], [4.411, 9.601, 4.322], [9.854, 0.63, 4.617], [7.659, 4.329, 2.246], [1.224, 2.73, 10.488], [0.561, 1.58, 2.383], [0.149, 5.065, 9.245], [9.187, 0.355, 7.22], [6.481, 7.936, 2.99], [1.637, 9.663, 4.294], [6.363, 1.881, 0.675], [2.922, 0.976, 10.526], [8.348, 1.696, 2.705], [9.011, 6.835, 2.747], [3.79, 9.904, 7.256], [7.939, 9.465, 9.521], [7.679, 6.724, 4.968], [9.628, 9.445, 2.473], [8.863, 5.864, 7.092], [8.778, 3.079, 0.067], [7.459, 9.802, 4.322], [2.468, 5.828, 10.434], [3.083, 1.258, 3.353], [5.406, 7.826, 6.209], [7.207, 1.17, 8.928], [6.164, 10.534, 6.881], [10.095, 8.256, 5.009], [1.392, 7.554, 2.754], [3.9, 3.461, 0.059], [0.898, 5.981, 4.676], [6.559, 3.973, 9.498], [2.737, 8.922, 9.524], [7.882, 8.469, 7.131], [6.999, 10.09, 1.468], [1.417, 1.633, 5.558], [0.97, 9.897, 7.19], [0.884, 7.224, 8.045], [3.836, 5.836, 4.634], [1.79, 9.983, 1.591], [9.362, 3.802, 4.981], [2.568, 7.831, 5.851], [5.306, 5.766, 0.862], [1.039, 4.281, 6.713], [2.821, 3.949, 8.258]], "Ta": [[1.891, 5.547, 8.677], [7.052, 6.823, 6.891], [10.149, 5.11, 5.879], [5.99, 9.751, 2.934], [4.456, 2.61, 3.961], [2.296, 8.553, 7.757], [0.047, 1.025, 8.366], [8.531, 8.158, 3.956]]}}, "structure_relaxed_by_dft": {"cubic_cell_side_angstrom": 10.459, "positions_angstrom": {"Al": [[5.009, 0.425, 8.084], [8.79, 5.492, 1.695], [6.879, 0.122, 10.217], [7.894, 2.853, 8.644], [3.701, 9.864, 0.141], [4.927, 9.382, 5.887], [2.191, 2.849, 6.582], [0.542, 8.696, 1.747], [1.196, 1.818, 3.977], [10.366, 3.779, 10.451], [1.254, 6.209, 1.352], [5.52, 3.604, 6.465], [3.723, 4.823, 1.097], [6.469, 5.661, 10.143], [5.424, 2.786, 9.923], [4.004, 6.511, 6.162], [2.91, 9.916, 3.133], [7.753, 10.08, 7.677], [1.269, 7.831, 4.54], [0.277, 10.22, 5.542], [2.215, 5.077, 3.975], [2.887, 2.509, 9.41], [7.664, 2.756, 1.376], [1.368, 1.102, 0.72], [9.559, 0.653, 2.671]], "La": [[9.23, 7.452, 9.216], [5.906, 5.567, 3.4], [7.779, 1.808, 5.02]], "O": [[4.236, 9.56, 1.825], [5.576, 1.172, 3.573], [0.346, 7.517, 0.482], [3.953, 2.738, 5.976], [6.563, 6.706, 8.72], [10.414, 4.905, 1.402], [9.61, 2.579, 8.121], [0.196, 0.427, 9.88], [8.057, 6.121, 0.262], [5.45, 5.353, 6.604], [3.358, 6.644, 7.848], [1.942, 1.736, 8.052], [4.601, 2.056, 8.531], [2.089, 3.376, 4.32], [4.418, 3.747, 2.577], [2.46, 5.266, 2.271], [7.08, 3.048, 7.015], [5.227, 10.064, 9.641], [5.93, 3.47, 4.701], [4.357, 9.468, 4.253], [9.957, 0.86, 4.351], [7.572, 4.323, 2.21], [1.327, 2.792, 10.402], [0.526, 1.636, 2.232], [0.129, 5.033, 9.233], [9.221, 0.282, 6.833], [6.504, 7.876, 3.131], [1.577, 9.618, 4.329], [6.359, 1.843, 0.588], [3.004, 1.002, 10.453], [8.201, 1.678, 2.597], [9.026, 6.83, 2.764], [3.804, 9.817, 7.2], [8.02, 9.435, 9.347], [7.83, 6.536, 5.007], [9.53, 9.371, 2.442], [8.705, 5.722, 7.24], [8.77, 3.034, 0.005], [7.475, 9.83, 4.246], [2.451, 5.769, 10.405], [2.898, 1.221, 3.445], [5.377, 7.701, 6.065], [7.238, 1.159, 8.746], [6.152, 10.457, 6.724], [10.02, 8.433, 5.074], [1.423, 7.528, 2.758], [3.954, 3.493, 0.023], [0.798, 6.003, 4.689], [6.59, 4.008, 9.435], [2.762, 8.823, 9.497], [7.809, 8.386, 7.002], [6.926, 9.918, 1.377], [1.212, 1.517, 5.797], [0.958, 9.716, 7.219], [0.896, 7.113, 7.93], [3.71, 5.613, 4.683], [1.765, 9.936, 1.579], [9.284, 3.781, 4.955], [2.599, 7.746, 5.806], [5.239, 5.749, 0.949], [0.971, 4.318, 6.72], [2.849, 3.947, 8.131]], "Ta": [[1.865, 5.485, 8.619], [6.966, 6.72, 6.895], [9.964, 5.126, 5.894], [5.942, 9.722, 2.894], [4.28, 2.529, 3.957], [2.352, 8.476, 7.722], [0.184, 1.031, 8.131], [8.429, 8.104, 3.966]]}}, "run_times": ["melt and quench on the learned potential PET-MAD-S 1.6 (with VASP's single points, to correct its pressure), 6 runs (97 to 103 atoms): 3,765 to 4,231 s each on 4 vCPUs (Intel Xeon).", "r²SCAN+rVV10 relaxation in VASP, 6 runs (97 to 103 atoms): 319 to 1,975 s each on 16 vCPUs (AMD EPYC).", "r²SCAN response to a field in VASP, 4 runs (97 to 103 atoms): 877 to 3,168 s each on 16 vCPUs (AMD EPYC, Intel Xeon).", "r²SCAN+rVV10 force constants in VASP, 4 runs (97 to 103 atoms): 534 to 998 s each on 16 vCPUs (AMD EPYC, Intel Xeon).", "r²SCAN+rVV10 elastic constants in VASP, 6 runs (97 to 103 atoms): 874 to 1,215 s each on 16 vCPUs (AMD EPYC, Intel Xeon).", "HSE06 levels in VASP, 4 runs (97 to 103 atoms): 163 to 229 s each on 16 vCPUs (AMD EPYC).", "r²SCAN optical spectrum in VASP, 4 runs (97 to 103 atoms): 595 to 933 s each on 16 vCPUs (AMD EPYC, Intel Xeon)."]}